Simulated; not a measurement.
{"material": "amorphous Si₇₅B₂₅ oxynitride with 47% N", "nominal_atomic_percent": {"B": 9.93, "N": 28.34, "O": 31.95, "Si": 29.78}, "how_its_cells_were_made": "The learned potential PET-MAD-S 1.6 cooled 6 melts of about 98 atoms (starting temperature 4100 to 4500 K) at 110 to 120 K/ps, with its pressure corrected to DFT's, to 45% of their starting temperature, and then to 300 K in a few ps. VASP, in r²SCAN+rVV10 without spin, then relaxed each glass's atoms and volume at 0 K. Springs kept the hot anions from pairing. So fast a quench leaves more disorder than a real glass has, and the composition may really crystallise or unmix.", "cell": "Number 5 of 6. One cell's values scatter about the glass's.", "atoms_in_the_cell": {"B": 10, "N": 28, "O": 31, "Si": 29}, "structure": {"method": "A learned potential's quench, last relaxed in r²SCAN+rVV10 by our DFT code.", "cubic_cell_side_angstrom": 10.422, "positions_angstrom": {"B": [[0.82, 7.99, 1.93], [0.71, 0.77, 5.67], [0.85, 7.93, 4.67], [0.83, 8.75, 9.01], [3.54, 7.86, 5.08], [4.48, 3.14, 3.72], [4.72, 0.81, 7.74], [7.09, 0.34, 7.56], [9.34, 4.79, 8.86], [8.6, 7.64, 5.67]], "N": [[0.35, 6.75, 1.28], [9.66, 2.81, 3.26], [1.9, 2.89, 2.26], [5.73, 2.96, 4.5], [7.25, 0.93, 6.25], [7.87, 4.75, 8.81], [2.46, 3.58, 7.58], [1.74, 5.01, 9.8], [4.6, 1.65, 6.59], [6.46, 5.56, 3.79], [0.61, 7.79, 3.3], [4.46, 7.98, 3.95], [10.38, 8.37, 7.98], [10.23, 1.11, 1.61], [7.55, 8.66, 5.39], [0.51, 10.2, 9.32], [6.07, 5.17, 6.46], [8.55, 6.58, 6.72], [9.91, 0.18, 6.28], [3.47, 0.94, 8.41], [1.95, 2.29, 10.24], [0.93, 0.95, 4.24], [10.24, 3.72, 8.4], [1.7, 7.78, 9.63], [4.55, 7.84, 6.22], [8.17, 10.22, 8.38], [5.5, 10.37, 4.56], [10.07, 7.77, 5.47]], "O": [[8.16, 3.94, 5.29], [8.91, 9.57, 0.52], [6.64, 0.46, 0.06], [7.66, 5.12, 1.23], [4.23, 1.7, 0.54], [3.93, 4.0, 10.21], [7.03, 8.24, 10.05], [9.82, 6.02, 9.29], [10.21, 3.7, 0.59], [4.44, 7.98, 9.64], [5.13, 9.43, 1.92], [3.03, 9.95, 0.17], [9.98, 5.31, 3.74], [3.85, 5.79, 8.03], [3.33, 2.71, 4.43], [6.52, 3.04, 0.16], [8.38, 7.1, 2.64], [8.67, 0.22, 3.88], [5.78, 5.66, 10.05], [0.91, 5.81, 7.02], [0.32, 3.65, 5.65], [5.83, 0.1, 8.09], [5.86, 7.04, 1.71], [4.37, 3.5, 2.38], [1.69, 1.22, 6.51], [5.95, 1.36, 2.35], [3.36, 0.64, 2.97], [6.22, 6.97, 8.05], [0.96, 9.22, 1.38], [2.17, 7.94, 5.23], [3.27, 7.62, 1.47]], "Si": [[6.97, 4.58, 10.3], [10.22, 7.0, 6.99], [4.94, 0.22, 2.96], [2.32, 1.78, 3.53], [10.39, 10.22, 0.57], [9.59, 3.94, 4.51], [2.97, 0.99, 9.97], [0.8, 6.37, 10.13], [5.8, 1.47, 5.42], [7.32, 5.72, 7.49], [3.26, 3.12, 1.09], [8.36, 10.29, 5.43], [0.23, 2.77, 1.83], [5.73, 8.68, 5.07], [5.92, 1.69, 0.77], [4.64, 7.92, 2.3], [0.87, 4.17, 7.09], [2.98, 1.99, 7.11], [9.82, 10.01, 7.92], [3.08, 8.35, 0.01], [7.64, 9.73, 9.97], [7.07, 6.13, 2.41], [3.13, 4.62, 8.9], [9.88, 1.1, 3.29], [9.9, 6.58, 2.77], [0.86, 3.5, 9.77], [4.97, 6.4, 7.02], [6.6, 4.41, 4.92], [5.85, 7.23, 9.7]]}}, "density": {"method": "The volume that VASP's r²SCAN+rVV10 gave after the learned potential's quench.", "known_error": "It was 4% from the measured density (root mean square) in 45 oxide glasses and dense films.", "g_per_cm3": 2.66}, "thermal_conductivity": {"method": "Calculated by the harmonic theory of Allen and Feldman, in r²SCAN+rVV10 without spin, by our plane-wave PAW DFT code. That relaxed the cell's atoms again at its volume, to 0.003 eV/Å, and found its force constants by perturbation theory, at 500 eV and Γ. They were interpolated to 4×4×4 wavevectors, with the long-ranged forces of the Born charges. A mode's diffusivity sums its couplings to the others by the heat flux, and we gave that sum's delta function a Gaussian's standard deviation of 1.9 meV, which is four spacings of the lower half of the modes. The modes have Bose–Einstein statistics, and the structure is frozen at every temperature. Anharmonicity, the long free paths of sound waves, any electrons' heat and a film's interfaces are left out.", "known_error": "It usually reads low, and it failed its check on films. For about 55 bulk oxide glasses at room temperature, it gave a median 0.8 of the measured value, and 0.65 to 1.1 for eight in ten. About a quarter of those were measured as diffusivities, which we multiplied by our own heat capacities. For 19 oxide and nitride films the median was 0.8 too, but that range was 0.5 to 1.6, and it predicted the changes between one laboratory's films no better than assuming none. In–Zn and In–Ga–Zn oxides read 0.45 to 0.75, and no oxide of Hf or Zr could be checked. Other temperatures are nearly unchecked, and the cold values can be much lower still, as Si₃N₄'s was at 100 K.", "at_300_k_w_per_m_k": 1.16, "along_x_y_and_z_at_300_k_w_per_m_k": [1.32, 0.941, 1.2], "by_temperature_w_per_m_k": {"100 K": 0.444, "150 K": 0.696, "200 K": 0.891, "250 K": 1.04, "300 K": 1.16, "400 K": 1.31, "500 K": 1.41, "600 K": 1.48}}, "dielectric_response": {"method": "Perturbation theory in r²SCAN+rVV10 by our DFT code, on a shifted 2×2×2 mesh, with the ions' part from the harmonic modes at Γ. One soft mode can dominate that part in a cell.", "known_error": "These weren't themselves checked against measurements. In 356 oxide cells both constants were a median 2% above those of a method in VASP, whose static constant erred by about 25% against measured oxides. That one was 1.6 to 1.8 times too high for five of nine films with much La or Zr, and only 0.4 to 0.6 of the four highest measured constants, those of Nb₂O₅, SrTa₂O₆, LaLuO₃ and a bismuth borate.", "electronic_dielectric_constant": 3.09, "static_dielectric_constant": 6.16, "mean_born_charges_e": {"B": 2.15, "N": -2.16, "O": -1.85, "Si": 3.32}}, "run_times": ["r²SCAN+rVV10 relaxation, perturbation theory with a field and Allen–Feldman sums in our DFT code (98 atoms): 347 s on 16 vCPUs (AMD EPYC)."]}